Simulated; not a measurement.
{"step": "C2H5* + O* → C2H4* + OH*", "face": "Ir(211)", "about": "Part of a network of reactions for the thermal atomic layer deposition of Ir on itself. The slab was cut from the crystal at rev-vdW-DF2's lattice (a = 3.859 Å), and is 8.5 Å thick, with its lowest 50% of atoms held. It has (111) terraces three atoms wide, between (100) steps. In rev-vdW-DF2's tests of this slab with Cl, CO and an adatom, a finer k-mesh than the energies' moved an energy of adsorption by up to 0.008 eV (0.4%), a wider cell (where the site was the same) by 0.009 eV (0.5%), and more held layers by 0.02 eV (1.2%), where the percentages are of those energies' mean size.", "method": "Plane-wave PAW DFT in our DFT code. rev-vdW-DF2 made the structures and vibrations, from starts that learned potentials proposed, and r²SCAN+rVV10, optB88-vdW and RPBE are single points on those structures. optB88-vdW is close kin to rev-vdW-DF2, so their agreement shows little, and RPBE has no dispersion, so it binds large fragments too weakly. A star marks what is adsorbed. Each fragment is alone in its cell on a clean face, where a film that grows is crowded and rough. Energies are electronic, with no zero-point energy unless they say so. The slab is Ir72, with its lowest 36 atoms held, in a cell of 1.09 nm² by 25 Å, with a dipole correction. Its k-mesh is 2×2 shifted for structures and 3×3 shifted for energies, which are extrapolated from a Gaussian smearing of 0.2 eV. Each energy had a search for lower electronic states. rev-vdW-DF2's also tested for a magnet, and the other methods have spin only where it found one. Wavenumbers are with the slab held still, so by the reduced mass the stretch of a bond to one of its atoms is too low, by up to about half where that atom is much the lighter. Reactants and products are each at their lowest found, and apart, from runs that aren't among those timed here. Atoms count as bonded within 1.22 times the sum of their covalent radii plus 0.1 Å, and hollows of different stacking aren't told apart.", "search": "The learned potential PET-MAD began 18 scans and 40 guesses with the bonds half made, and refined the lowest, which it also tried at 24 other places. Another learned potential climbed from 32 copies of the lowest tops. DFT tried 3 of the lowest paths, and a lower one may exist. Moves between sites and conformers are taken to be faster than the step. One calculator jumped between all these structures, which is the likely cause of any warning on its trajectory's energy.", "known_errors": ["Against 15 barriers of small molecules on Ru, Rh, Ir and NiAl, derived from measurements (three are those of functionals that match molecular beams, one of them RPBE), the mean absolute error was 0.41 eV (46% of the mean size) in rev-vdW-DF2, 0.50 (55%) in r²SCAN+rVV10, 0.35 (39%) in optB88-vdW and 0.16 (18%) in RPBE. On average rev-vdW-DF2 put the 7 from the gas 0.56 eV (77%) too low, the 5 splittings on the surface 0.29 eV (31%) too low and the 3 recombinations 0.28 eV (22%) too high. In rev-vdW-DF2, 29 differences between them of over 0.2 eV (0.87 on average) were 58% off, and 86% had the right sign. So rev-vdW-DF2 missed our pass mark (0.2 eV and 25%, with differences under 50% off and 85% right in sign). RPBE met it. Trends between faces are barely tested. No measured case had a halogen, a precursor or a large ligand, or was on Mo or a silicide.", "A random 162 steps were searched again on PET-MAD alone, about three times as hard and from another seed. In rev-vdW-DF2 its top was over 0.1 eV lower (about 14% of a typical barrier) in 24, and that much higher in 11. Only 10 of the lower ones were converged saddles that lead to the products, and those were at most 0.5 eV lower.", "As a test of the program alone, VASP made r²SCAN+rVV10 single points on the same structures for 1099 steps of smaller fragments without spin. Its barriers differed from our DFT code's by a mean 0.004 eV (0.6% of their mean size), and by at most 0.03."], "outcome": "The top is a saddle that was converged on DFT's forces, with a negative curvature along its mode. DFT relaxations from its two sides gave the structures before and after it. Those could stop at 0.05 eV/Å, so either may be a shelf and no true minimum.", "top_above_the_reactants_eV": {"rev-vdW-DF2": 1.43, "r²SCAN+rVV10": 1.5, "optB88-vdW": 1.51, "RPBE": 1.47, "range": "0.08 eV, 5% of their mean size (0.08 eV without RPBE)"}, "reaction_energy_eV": {"rev-vdW-DF2": -0.42, "r²SCAN+rVV10": -0.45, "optB88-vdW": -0.41, "RPBE": -0.31, "range": "0.14 eV, 35% of their mean size (0.04 eV without RPBE)", "signs": "agree"}, "rates": {"about": "By transition-state theory, at kT/h over the highest in free energy of the top and the two sides, with no tunnelling, diffusion or count of equivalent paths. Where two fragments meet, a constant is per site, and is to be multiplied by both coverages. The adsorbate's atoms vibrate harmonically on a rigid slab, with imaginary modes and those under 50 cm⁻¹ raised to that, which understates the entropy of what is loosely bound.", "°C": [200, 300, 400], "forward": {"rev-vdW-DF2_zero_point_change_to_the_top_eV": -0.14, "rev-vdW-DF2_prefactor_over_the_top_at_300_°C_per_s": "3.8e+12", "log10_rate_constant_per_s": {"rev-vdW-DF2": [-1.2, 1.2, 3.0], "r²SCAN+rVV10": [-2.0, 0.6, 2.4], "optB88-vdW": [-2.1, 0.5, 2.3], "RPBE": [-1.7, 0.8, 2.6], "range": [0.9, 0.7, 0.7], "range_without_RPBE": [0.9, 0.7, 0.7]}}, "backward": {"rev-vdW-DF2_zero_point_change_to_the_top_eV": -0.17, "rev-vdW-DF2_prefactor_over_the_top_at_300_°C_per_s": "5.6e+12", "log10_rate_constant_per_s": {"rev-vdW-DF2": [-5.2, -2.0, 0.2], "r²SCAN+rVV10": [-6.2, -2.9, -0.5], "optB88-vdW": [-6.0, -2.7, -0.3], "RPBE": [-4.5, -1.5, 0.7], "range": [1.7, 1.4, 1.2], "range_without_RPBE": [1.0, 0.9, 0.7]}}}, "in_rev-vdW-DF2": {"apart": {"C2H5*": "C to 2 Ir; H to 1 Ir", "O*": "O to 2 Ir", "C2H4*": "C to 1 Ir (×2)", "OH*": "O to 2 Ir"}, "along_the_path": {"before": {"eV_against_the_top_on_the_structures_mesh": -0.72, "parting_C4–H7_Å": 1.1, "forming_H7–O8_Å": 3.03, "bonded": "C to 2 Ir; H to 1 Ir; O to 1 Ir"}, "top": {"eV_against_the_top_on_the_structures_mesh": 0.0, "parting_C4–H7_Å": 1.36, "forming_H7–O8_Å": 1.42, "bonded": "C to 2 Ir; C to 1 Ir; O to 1 Ir"}, "after": {"eV_against_the_top_on_the_structures_mesh": -1.71, "parting_C4–H7_Å": 4.57, "forming_H7–O8_Å": 0.98, "bonded": "C to 2 Ir; H to 1 Ir; C to 1 Ir; O to 2 Ir"}}, "at_the_top": {"bonds_to_the_slab_Å": {"C1–Ir(s)": [2.13, 2.31], "C4–Ir(s)": [2.25], "O8–Ir(s)": [1.81]}, "own_bonds_Å": {"C1–H2": 1.15, "C1–H3": 1.09, "C1–C4": 1.49, "C4–H5": 1.09, "C4–H6": 1.1, "C4–H7": 1.36}, "bader_charge_e": -0.61, "bader_charges_e": {"C1": -0.21, "H2": 0.03, "H3": 0.07, "C4": -0.2, "H5": 0.06, "H6": 0.09, "H7": 0.32, "O8": -0.76}, "work_function_eV": {"clean": 5.53, "with_it": 5.04}, "d_band_centre_of_the_bonded_atoms_when_clean_eV": -1.9, "largest_move_of_a_slab_atom_Å": 0.14, "wavenumbers_cm-1": "1387i 81 109 163 205 299 400 435 592 695 750 770 900 1030 1077 1091 1197 1316 1335 1407 2442 2949 3040 3067", "structure_Å": "C1 0.00 0.00 1.70; H2 -1.10 0.20 1.97; H3 0.61 0.89 1.84; C4 0.48 -1.24 2.36; H5 -0.28 -1.94 2.71; H6 1.24 -1.02 3.13; H7 1.50 -1.99 1.85; O8 2.69 -2.76 1.88; Ir(s) 0.62 -1.27 0.11; Ir(s) -1.54 0.43 0.03; Ir(s) 2.71 -3.08 0.10"}}, "run_times": ["a search for a fragment's poses with the learned potential PET-MAD (79 atoms): 179 s on 16 vCPUs (AMD EPYC).", "a search for a step's saddles with the learned potential PET-MAD (80 atoms): 3,224 s on 16 vCPUs (Intel Xeon).", "rev-vdW-DF2 search for a saddle and its ends in our DFT code, with the learned potential PET-MAD choosing the steps, 2 runs (80 atoms): 786 to 1,627 s each on 16 vCPUs (AMD EPYC, Intel Xeon).", "rev-vdW-DF2 relaxation of a slab in our DFT code (72 atoms): 37 s on 16 vCPUs (AMD EPYC).", "rev-vdW-DF2 single point on a slab in our DFT code, with a search for lower electronic states, 3 runs (72 to 80 atoms): 23 to 440 s each on 16 vCPUs (AMD EPYC).", "r²SCAN+rVV10 single point on a slab in our DFT code, with a search for lower electronic states, 2 runs (72 to 80 atoms): 120 to 533 s each on 16 vCPUs (AMD EPYC, Intel Xeon).", "optB88-vdW single point on a slab in our DFT code, with a search for lower electronic states, 2 runs (72 to 80 atoms): 48 to 70 s each on 16 vCPUs (AMD EPYC).", "RPBE single point on a slab in our DFT code, with a search for lower electronic states, 2 runs (72 to 80 atoms): 37 to 61 s each on 16 vCPUs (AMD EPYC).", "searches for saddles and their ends with a learned potential, and not DFT (80 atoms): 15 s on one shared H100.", "rev-vdW-DF2 force constants of an adsorbate by finite differences in our DFT code, 2 runs (80 atoms): 391 to 1,062 s each on 16 vCPUs (AMD EPYC, Intel Xeon)."]}